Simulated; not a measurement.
{"material": "ZrO2 with Al on 6.25% of the cation sites and F on 3.12% of the anion sites, stress-free", "series": ["Fluorite oxides with 2 Al on cation sites and 2 F on anion sites, in a cell of 32 formula units, stress-free: the host changes", "ZrO2 with n Al on cation sites and n F on anion sites, in a cell of 32 formula units, stress-free: the number n changes", "ZrO2 with 2 X on cation sites and 2 F on anion sites, in a cell of 32 formula units, stress-free: the element X changes", "ZrO2 with 2 Al on cation sites and 2 X on anion sites, in a cell of 32 formula units, stress-free: the element X changes"], "method": "Plane-wave PAW DFT in our DFT code, with static nuclei, in a neutral periodic cell of 32 formula units, Zr30Al2O62F2. Structures were searched with the learned potential PET-MAD, which also proposed the steps, and relaxed on r²SCAN+rVV10's forces at the k-point (¼, ¼, ¼). Values in r²SCAN, PBEsol and LDA are each relaxed again in that functional, on its own lattice, and HSE06's are single points on the r²SCAN+rVV10 structures. Energies, gaps and charges are taken on four k-points that include Γ, after a search for lower electronic states, which also tries spin in the main method, and in the others if the gap is narrow. A gap is between the last filled and the first empty level there, a defect's included. The smooth cutoff is centred at 570 eV, or 510 eV in HSE06. The cell's edges are free and its angles held. The polar phase's long axis is a, its polar and spacer layers alternate along b, and its polar axis is c. Space groups are those of the pure oxides. The starting state was tested for a plateau by relaxing its atoms further, towards 0.001 eV/Å, and then its cell if they moved, and any fall of over 0.5 meV per formula unit was kept. The reversed states and any minimum on a route weren't tested so. The cations are in one fixed quasi-random arrangement. Coordinations are Hoppe's effective ones, with their weighted bond lengths. The dopants' and vacancies' sites aren't searched again in the reversed state, so it can differ in energy. Uniform reversal is a climbing elastic band on which the rows of anions along c are held in step, as is the ions' net shift along a and b. The atoms are otherwise free. A barrier is its top over the starting state. That top wasn't tested for a second unstable direction, so a lower way may lie beside it. The polarisation is half the charge that a reversal moves along c, by Berry phases. Those phases, and the images' and the reversed state's energies, are at (¼, ¼, ¼). The steepest slope is the field along c at which the band's own path would run downhill throughout. Nothing is relaxed in a field, so it only estimates the intrinsic coercive field. Real films switch by nuclei and moving walls, at lower fields. The free path holds no atoms, and its barrier depends on the cell's size. It was searched with PET-MAD, on which its way between the saddles rests. The other methods have only the saddle that is highest in the main one.", "known_errors": ["The checks against measurements give mean differences, for r²SCAN+rVV10 unless another method is named. Our marks were set beforehand. A value's is in brackets, and changes between compositions or stresses have to be within 50% of their size, with 80% going the right way.", "The polarisation by the tetragonal route, against spontaneous ones inferred from Y-doped HfO2 films: 12% off on 3 values (mark 20%). This met our marks.", "That polarisation, against √3 times the remanent one of (111) HfO2 films with Ce, Y or Zr: 2.1 times as large on 5 values (mark 20%); the changes are 46% off; 2 of 2 go the right way. This missed our marks. A remanent value counts only the part of a film that is polar and switches.", "The steepest slope of a uniform reversal's energy against its polarisation, on the route where it's least, against the coercive fields along c of (111) HfO2 films with Ce, Y or Zr: 7.7 times as large on 5 values (mark 50%). This missed our marks. Films switch by nuclei and moving walls.", "Barriers have no measured values. Other dopants weren't checked, nor the effects of vacancies or strain.", "VASP's r²SCAN+rVV10 differs by 4% on 22 barriers (of 74 meV per formula unit on average).", "In undoped crystals, on 24 barriers (of 106 meV per formula unit on average), the differences from the RPA are 5% for r²SCAN+rVV10, 7% for r²SCAN, 5% for PBEsol, 9% for LDA and 12% for HSE06.", "The free path is searched twice, the second time harder, and the lower sound one is kept. ", "Our DFT code warns that the Berry phases' mesh is coarse, but 2×2×4 k-points changed 15 polarisations by 0.3% at most.", "Another quasi-random arrangement of the dopants changed 48 uniform barriers by 11% on average, and 37 meV per formula unit at most."], "starting_state": {"r²SCAN+rVV10": {"a_b_c_A": [5.278, 5.042, 5.072], "volume_per_cation_site_A3": 33.74, "by_element": {"Al": {"coordination": 5.0, "bond_A": 1.903, "bader_charge_e": 2.6}, "Zr": {"coordination": 6.6, "bond_A": 2.137, "bader_charge_e": 2.69}, "O": {"coordination": 3.3, "bond_A": 2.12, "bader_charge_e": -1.36}, "F": {"coordination": 2.1, "bond_A": 2.106, "bader_charge_e": -0.84}}, "mean_anion_shifts_from_fluorite_A": {"tetragonal_along_a": 0.377, "polar_along_c": 0.248, "antipolar_along_c": 0.255}}, "gap_eV": {"r²SCAN+rVV10": 4.44, "HSE06": 5.57}}, "uniform_reversal": {"by the tetragonal structure": {"motion": "The threefold oxygens go back through their fluorite sites, and the same layers end polar.", "barrier_meV_per_formula_unit": {"r²SCAN+rVV10": 42.5, "r²SCAN": 41.9, "PBEsol": 41.7, "LDA": 41.8, "HSE06": 42.6}, "polarisation_uC_per_cm2": {"r²SCAN+rVV10": 44.3, "r²SCAN": 41.4, "PBEsol": 45.8, "LDA": 48.7}, "steepest_slope_as_a_field_there_and_back_MV_per_cm": {"r²SCAN+rVV10": [9.6, 6.4], "r²SCAN": [9.6, 6.1], "PBEsol": [8.8, 6.7], "LDA": [11.0, 7.0]}, "reversed_state's_energy_meV_per_formula_unit": {"r²SCAN+rVV10": 26.5, "r²SCAN": 26.6, "PBEsol": 24.1, "LDA": 24.6}, "r²SCAN+rVV10": {"tetragonal_minimum": "yes", "anions'_mean_travel_against_the_cations_A": 0.493, "effective_charge_of_an_anion_over_that_travel_e": -1.89, "images": {"charge_switched_uC_per_cm2": [0.0, 6.0, 11.8, 17.4, 22.3, 32.6, 42.5, 52.7, 60.8, 69.3, 75.6, 81.9, 88.6], "energy_meV_per_formula_unit": [0.0, 4.2, 13.2, 20.4, 22.6, 16.7, 11.8, 19.7, 35.3, 42.7, 39.4, 31.2, 26.5], "largest_force_left_eV_per_A": 0.03}}, "top": {"r²SCAN+rVV10": {"a_b_c_A": [5.264, 5.066, 5.076], "volume_per_cation_site_A3": 33.84, "by_element": {"Al": {"coordination": 4.6, "bond_A": 1.897, "bader_charge_e": 2.6}, "Zr": {"coordination": 6.2, "bond_A": 2.128, "bader_charge_e": 2.69}, "O": {"coordination": 3.1, "bond_A": 2.109, "bader_charge_e": -1.36}, "F": {"coordination": 2.2, "bond_A": 2.09, "bader_charge_e": -0.84}}, "mean_anion_shifts_from_fluorite_A": {"tetragonal_along_a": 0.343, "polar_along_c": -0.134, "antipolar_along_c": -0.135}}, "gap_eV": {"r²SCAN+rVV10": 4.54, "HSE06": 5.68}}}, "with the layers changing roles": {"motion": "The spacer layers turn polar as the polar ones turn into spacers. Halfway is the Pbcn structure, or the tetragonal one where the antipolar shift vanishes.", "barrier_meV_per_formula_unit": {"r²SCAN+rVV10": 40.5, "r²SCAN": 37.4, "PBEsol": 42.3, "LDA": 44.2, "HSE06": 39.6}, "polarisation_uC_per_cm2": {"r²SCAN+rVV10": 43.6, "r²SCAN": 40.4, "PBEsol": 44.9, "LDA": 48.3}, "steepest_slope_as_a_field_there_and_back_MV_per_cm": {"r²SCAN+rVV10": [7.2, 4.0], "r²SCAN": [7.2, 3.6], "PBEsol": [8.3, 4.2], "LDA": [8.3, 4.2]}, "reversed_state's_energy_meV_per_formula_unit": {"r²SCAN+rVV10": 31.2, "r²SCAN": 29.2, "PBEsol": 31.8, "LDA": 34.1}, "antipolar_shift_near_halfway_A": {"r²SCAN+rVV10": 0.02, "r²SCAN": 0.03, "PBEsol": 0.02, "LDA": 0.02}, "r²SCAN+rVV10": {"anions'_mean_travel_against_the_cations_A": 0.477, "effective_charge_of_an_anion_over_that_travel_e": -1.92, "images": {"charge_switched_uC_per_cm2": [0.0, 4.3, 8.8, 13.9, 19.4, 25.4, 31.5, 39.8, 50.8, 59.3, 65.1, 69.8, 77.1, 82.2, 87.1], "energy_meV_per_formula_unit": [0.0, 2.3, 8.4, 15.9, 21.5, 23.5, 22.3, 21.7, 24.1, 34.1, 39.1, 40.6, 37.5, 33.3, 31.2], "largest_force_left_eV_per_A": 0.06}}, "top": {"r²SCAN+rVV10": {"a_b_c_A": [5.275, 5.069, 5.075], "volume_per_cation_site_A3": 33.92, "by_element": {"Al": {"coordination": 4.5, "bond_A": 1.875, "bader_charge_e": 2.59}, "Zr": {"coordination": 6.2, "bond_A": 2.125, "bader_charge_e": 2.69}, "O": {"coordination": 3.0, "bond_A": 2.105, "bader_charge_e": -1.36}, "F": {"coordination": 2.9, "bond_A": 2.216, "bader_charge_e": -0.83}}, "mean_anion_shifts_from_fluorite_A": {"tetragonal_along_a": 0.349, "polar_along_c": -0.132, "antipolar_along_c": 0.133}}, "gap_eV": {"r²SCAN+rVV10": 4.58, "HSE06": 5.72}}}, "across the cation planes": {"motion": "The threefold oxygens go on through a plane of cations, by the Pbcm structure. That moves charge the opposite way to the other two routes.", "barrier_meV_per_formula_unit": {"r²SCAN+rVV10": 121.8, "r²SCAN": 136.1, "PBEsol": 123.9, "LDA": 119.0, "HSE06": 155.1}, "polarisation_uC_per_cm2": {"r²SCAN+rVV10": 71.5, "r²SCAN": 73.4, "PBEsol": 70.8, "LDA": 70.2}, "steepest_slope_as_a_field_there_and_back_MV_per_cm": {"r²SCAN+rVV10": [13.2, 11.2], "r²SCAN": [14.0, 12.2], "PBEsol": [13.6, 11.4], "LDA": [14.5, 11.5]}, "reversed_state's_energy_meV_per_formula_unit": {"r²SCAN+rVV10": 6.3, "r²SCAN": 6.4, "PBEsol": 5.5, "LDA": 6.1}, "r²SCAN+rVV10": {"anions'_mean_travel_against_the_cations_A": 0.771, "effective_charge_of_an_anion_over_that_travel_e": -1.95, "images": {"charge_switched_uC_per_cm2": [0.0, 8.5, 20.4, 33.7, 51.3, 71.2, 90.5, 109.1, 123.3, 134.5, 143.1], "energy_meV_per_formula_unit": [0.0, 7.8, 37.5, 70.0, 104.0, 121.9, 104.8, 70.0, 38.7, 15.0, 6.3], "largest_force_left_eV_per_A": 0.03}}, "top": {"r²SCAN+rVV10": {"a_b_c_A": [5.269, 4.975, 5.004], "volume_per_cation_site_A3": 32.8, "by_element": {"Al": {"coordination": 5.4, "bond_A": 1.931, "bader_charge_e": 2.6}, "Zr": {"coordination": 6.2, "bond_A": 2.126, "bader_charge_e": 2.68}, "O": {"coordination": 3.1, "bond_A": 2.1, "bader_charge_e": -1.35}, "F": {"coordination": 1.8, "bond_A": 2.094, "bader_charge_e": -0.85}}, "mean_anion_shifts_from_fluorite_A": {"tetragonal_along_a": 0.366, "polar_along_c": 0.623, "antipolar_along_c": 0.622}}, "gap_eV": {"r²SCAN+rVV10": 4.46, "HSE06": 5.5}}}}, "easiest_uniform_route": {"r²SCAN+rVV10": "with the layers changing roles or by the tetragonal structure (within 2 meV)", "r²SCAN": "with the layers changing roles", "PBEsol": "by the tetragonal structure or with the layers changing roles (within 2 meV)", "LDA": "by the tetragonal structure", "HSE06": "with the layers changing roles"}, "lowest_free_path_found": {"search": "PET-MAD relaxed 14 paths, towards 3 reversed states. The one that was kept, by its r²SCAN+rVV10 top, began as the route with the layers changing roles, taken as a moving front. It has 2 high summits in PET-MAD, of which r²SCAN+rVV10 refined 1.", "barrier_meV_per_formula_unit": {"r²SCAN+rVV10": 33.5, "r²SCAN": 31.2, "PBEsol": 35.0, "LDA": 35.5, "HSE06": 32.2}, "r²SCAN+rVV10": {"barrier_eV_per_cell": 1.07, "barrier_over_the_lowest_uniform_one": 0.83, "rows_of_oxygen_at_the_top": {"under a fifth of the way": 0, "on their way": 5, "over four fifths of the way": 11}}, "top": {"r²SCAN+rVV10": {"a_b_c_A": [5.276, 5.064, 5.078], "volume_per_cation_site_A3": 33.92, "by_element": {"Al": {"coordination": 4.7, "bond_A": 1.872, "bader_charge_e": 2.59}, "Zr": {"coordination": 6.3, "bond_A": 2.129, "bader_charge_e": 2.69}, "O": {"coordination": 3.1, "bond_A": 2.107, "bader_charge_e": -1.36}, "F": {"coordination": 2.9, "bond_A": 2.22, "bader_charge_e": -0.83}}, "mean_anion_shifts_from_fluorite_A": {"tetragonal_along_a": 0.357, "polar_along_c": -0.154, "antipolar_along_c": 0.157}}, "gap_eV": {"r²SCAN+rVV10": 4.4, "HSE06": 5.54}}}, "changes": {"from": "ZrO2, stress-free", "the barrier to uniform reversal by the tetragonal structure, in meV per formula unit": {"r²SCAN+rVV10": 0.3, "r²SCAN": 1.1, "PBEsol": 0.2, "LDA": 2.8, "HSE06": 1.5, "methods_agree_on_the_sign": "too close to tell"}, "the barrier to uniform reversal with the layers changing roles, in meV per formula unit": "Not compared, as the two cases' bands pass by different structures halfway.", "the barrier to uniform reversal across the cation planes, in meV per formula unit": {"r²SCAN+rVV10": -7.3, "r²SCAN": -6.3, "PBEsol": -10.9, "LDA": -11.7, "HSE06": -8.7, "methods_agree_on_the_sign": "yes"}, "the barrier on the lowest free path found, in meV per formula unit": {"r²SCAN+rVV10": -8.7, "r²SCAN": -9.6, "PBEsol": -6.6, "LDA": -2.8, "HSE06": -8.7, "methods_agree_on_the_sign": "yes", "note": "The two paths lead to different reversed states, by different routes, which the methods can rank differently. The two paths differ in kind, as only one has its rows in step at its top."}, "the polarisation that reverses by the tetragonal structure, in μC/cm²": {"r²SCAN+rVV10": -9.4, "r²SCAN": -10.3, "PBEsol": -8.7, "LDA": -7.7, "methods_agree_on_the_sign": "yes"}, "the polarisation that reverses across the cation planes, in μC/cm²": {"r²SCAN+rVV10": 5.0, "r²SCAN": 5.6, "PBEsol": 4.6, "LDA": 4.1, "methods_agree_on_the_sign": "yes"}}, "r²SCAN+rVV10_structure_at_the_top_with_the_layers_changing_roles": {"cell_A": [[10.549, 0.0, 0.0], [0.0, 10.138, 0.0], [0.0, 0.0, 10.15]], "fractional_positions": {"Al": "0.0109 0.0052 0.0195; 0.2123 0.5224 0.2867", "Zr": "0.0111 0.9971 0.5247; 0.9875 0.2391 0.2572; 0.9946 0.2510 0.7795; 0.0085 0.4961 0.0252; 0.0129 0.4928 0.5220; 0.9909 0.7604 0.2662; 0.9902 0.7588 0.7761; 0.2366 0.0024 0.2724; 0.2519 0.0117 0.7608; 0.2523 0.2607 0.0336; 0.2633 0.2645 0.5175; 0.2406 0.4980 0.7768; 0.2590 0.7503 0.0323; 0.2586 0.7473 0.5160; 0.5045 0.9994 0.0298; 0.5083 0.9894 0.5301; 0.5025 0.2460 0.2814; 0.4877 0.2607 0.7836; 0.5154 0.5081 0.0220; 0.5143 0.4922 0.5278; 0.4920 0.7474 0.2793; 0.4869 0.7586 0.7761; 0.7393 0.9891 0.2786; 0.7437 0.9981 0.7759; 0.7503 0.2473 0.0216; 0.7662 0.2510 0.5268; 0.7467 0.4944 0.2740; 0.7471 0.4952 0.7742; 0.7583 0.7564 0.0238; 0.7652 0.7513 0.5275", "O": "0.1546 0.1200 0.1286; 0.0865 0.1157 0.3758; 0.1679 0.1131 0.6173; 0.0806 0.0953 0.8773; 0.0996 0.3694 0.1497; 0.1678 0.3905 0.3999; 0.1079 0.3638 0.6491; 0.1431 0.3661 0.8991; 0.1679 0.6124 0.1371; 0.0839 0.6174 0.3749; 0.1701 0.6064 0.6241; 0.0890 0.6166 0.8813; 0.0921 0.8770 0.1256; 0.1453 0.8679 0.3903; 0.1067 0.8685 0.6478; 0.4095 0.1580 0.1208; 0.3374 0.1353 0.3747; 0.4139 0.1308 0.6388; 0.3264 0.1546 0.8756; 0.4171 0.3619 0.4143; 0.3585 0.3846 0.6562; 0.3920 0.3904 0.9135; 0.4194 0.6547 0.1143; 0.3300 0.6281 0.3661; 0.4205 0.6419 0.6214; 0.3353 0.6459 0.8743; 0.3480 0.8934 0.1454; 0.3962 0.8753 0.3997; 0.3548 0.8795 0.6452; 0.3960 0.8947 0.8952; 0.6570 0.1137 0.1339; 0.5843 0.0977 0.3769; 0.6699 0.1005 0.6187; 0.5844 0.1169 0.8810; 0.5930 0.3717 0.1488; 0.6590 0.3589 0.3957; 0.6091 0.3585 0.6509; 0.6439 0.3728 0.8999; 0.6677 0.6107 0.1241; 0.5837 0.5980 0.3693; 0.6740 0.6001 0.6177; 0.5900 0.6149 0.8702; 0.5966 0.8692 0.1516; 0.6455 0.8563 0.4012; 0.6075 0.8612 0.6520; 0.6465 0.8741 0.9031; 0.9106 0.1206 0.1113; 0.8359 0.1363 0.3725; 0.9197 0.1400 0.6260; 0.8278 0.1539 0.8633; 0.8480 0.3703 0.1467; 0.9087 0.3772 0.3937; 0.8603 0.3846 0.6469; 0.8963 0.3893 0.8969; 0.9134 0.6323 0.1266; 0.8363 0.6387 0.3753; 0.9225 0.6426 0.6249; 0.8362 0.6493 0.8695; 0.8419 0.8666 0.1617; 0.8971 0.8831 0.4016; 0.8574 0.8833 0.6541; 0.9093 0.8948 0.9115", "F": "0.1604 0.8587 0.8828; 0.3338 0.4073 0.1720"}}, "run_times": ["tighter r²SCAN+rVV10 relaxations of the phases in our DFT code, 12 runs (96 atoms): 45 to 197 s each on 8 vCPUs (AMD EPYC, Intel Xeon).", "one route's r²SCAN+rVV10 relaxations and elastic bands in our DFT code, with starts and steps from PET-MAD, 3 runs (96 atoms): 406 to 1,045 s each on 8 vCPUs (AMD EPYC).", "a search for paths with PET-MAD, and its r²SCAN+rVV10 saddles in our DFT code, 2 runs (96 atoms): 768 to 1,399 s each on 16 vCPUs (Intel Xeon 6975P-C, Intel Xeon Platinum 8488C).", "r²SCAN+rVV10 single points in our DFT code, with a search for lower electronic states and Bader charges (96 atoms): 2,311 s on 16 vCPUs (Intel Xeon).", "the phases, bands and saddle relaxed again in r²SCAN, in our DFT code, with steps from PET-MAD (96 atoms): 2,577 s on 8 vCPUs (Intel Xeon).", "tighter r²SCAN relaxations of the phases in our DFT code (96 atoms): 262 s on 8 vCPUs (Intel Xeon).", "r²SCAN single points in our DFT code, with a search for lower electronic states (96 atoms): 758 s on 16 vCPUs (Intel Xeon).", "the phases, bands and saddle relaxed again in PBEsol, in our DFT code, with steps from PET-MAD (96 atoms): 1,049 s on 8 vCPUs (Intel Xeon).", "tighter PBEsol relaxations of the phases in our DFT code (96 atoms): 369 s on 8 vCPUs (Intel Xeon).", "PBEsol single points in our DFT code, with a search for lower electronic states (96 atoms): 82 s on 16 vCPUs (Intel Xeon).", "the phases, bands and saddle relaxed again in LDA, in our DFT code, with steps from PET-MAD (96 atoms): 2,939 s on 8 vCPUs (Intel Xeon).", "tighter LDA relaxations of the phases in our DFT code (96 atoms): 131 s on 8 vCPUs (Intel Xeon).", "LDA single points in our DFT code, with a search for lower electronic states (96 atoms): 204 s on 16 vCPUs (Intel Xeon).", "HSE06 single points in our DFT code, with a search for lower electronic states (96 atoms): 1,504 s on 16 vCPUs (AMD EPYC).", "r²SCAN+rVV10 single points in our DFT code, with a search for lower electronic states and Berry phases (96 atoms): 1,241 s on 16 vCPUs (Intel Xeon 6975P-C).", "r²SCAN single points in our DFT code, with a search for lower electronic states and Berry phases (96 atoms): 1,412 s on 16 vCPUs (Intel Xeon).", "PBEsol single points in our DFT code, with a search for lower electronic states and Berry phases (96 atoms): 348 s on 16 vCPUs (Intel Xeon).", "LDA single points in our DFT code, with a search for lower electronic states and Berry phases (96 atoms): 195 s on 16 vCPUs (AMD EPYC).", "r²SCAN+rVV10 single points in our DFT code, with a search for lower electronic states, 2 runs (96 atoms): 185 to 206 s each on 16 vCPUs (Intel Xeon).", "HSE06 single points in our DFT code, with a search for lower electronic states (96 atoms): 12 s on one H100."]}